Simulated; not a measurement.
{"formula": "Ga7AlO12", "space_group": "P-1", "property": "orbital make-up of the electronic states", "method": {"name": "r²SCAN, with Löwdin's projections of the states", "program": "our DFT code", "known_error": "In our tests on 61 crystals, our DFT code and VASP agreed within 0.05 eV on a centre and 1 point on a share nine times in ten, but another choice of orbitals often changes a share by 10 to 60% of itself, and typically moves a centre by 0.1 eV, or by 0.3 for an early metal's d and 0.7 for a metal's p."}, "notes": ["Our DFT code projects the states on free atoms' orbitals, made orthogonal by Löwdin's method, and our own script averages over energy, so counts and shares are approximate.", "A shell's centre is the mean energy of the middle 80% of its filled states, over all its element's atoms, and its marks are the means around their 10% and 90% points. Its count includes its share of the bonds, so a formally empty shell has one too.", "What a shell has below the lowest energy that is counted, as in the 2s bands of N, O and F, is left out, so its count can be short.", "Energies are from the valence-band top, and states are counted down to −12 eV, or −17 for Ga 4s. A shell may have gaps between its marks, so its centre is a mean and needn't be a level. Weight in a distant band can pull a mark far out, and the centre too.", "The shares of the highest filled and the lowest empty state are means over any states that are degenerate with them. Those within 0.3 eV can differ, since a flatter band nearby can outweigh that state.", "The rest of the states lies in shells that aren't named, such as most elements' outer s, or in no orbital, as between the atoms.", "The remaining notes are on the crystal's structure and ground state.", "The gap in r²SCAN is typically 20 to 30% too narrow, by our tests."], "structure": {"cell": {"a": 7.48, "b": 7.593, "c": 8.363, "alpha": 72.73, "beta": 75.3, "gamma": 67.4}, "sites": [["Ga", "2i", 0.0273, 0.291, 0.2881], ["Ga", "2i", 0.0935, 0.0899, 0.7048], ["Ga", "2i", 0.1635, 0.6586, 0.0444], ["Ga", "2i", 0.2259, 0.4576, 0.4614], ["Ga", "2i", 0.2768, 0.0415, 0.0368], ["Ga", "2i", 0.3427, 0.8434, 0.4545], ["Ga", "2i", 0.4102, 0.4113, 0.7969], ["Al", "2i", 0.4709, 0.21, 0.2102], ["O", "2i", 0.0376, 0.3103, 0.5267], ["O", "2i", 0.0516, 0.276, 0.0557], ["O", "2i", 0.1235, 0.8831, 0.618], ["O", "2i", 0.1249, 0.8677, 0.1315], ["O", "2i", 0.197, 0.4721, 0.6954], ["O", "2i", 0.2207, 0.4358, 0.2195], ["O", "2i", 0.2924, 0.0622, 0.2753], ["O", "2i", 0.3099, 0.0189, 0.8047], ["O", "2i", 0.3752, 0.6338, 0.3697], ["O", "2i", 0.3802, 0.6229, 0.878], ["O", "2i", 0.4496, 0.2231, 0.4359], ["O", "2i", 0.4619, 0.1936, 0.9779]], "relaxed_in": "r²SCAN", "starting_structure": "an ordered model of a disordered alloy, made by putting other elements into a structure from the Materials Project or the Crystallography Open Database and relaxing it with the learned potential PET-OMat"}, "values": {"filled_shells": {"Ga 4s": {"electrons_per_atom": 0.5, "centre_eV": -5.72, "lower_mark_eV": -7.1, "upper_mark_eV": -3.4}, "Ga 4p": {"electrons_per_atom": 0.7, "centre_eV": -3.5, "lower_mark_eV": -5.6, "upper_mark_eV": -1.8}, "Al 3p": {"electrons_per_atom": 0.6, "centre_eV": -3.56, "lower_mark_eV": -5.5, "upper_mark_eV": -1.8}, "O 2p": {"electrons_per_atom": 5.0, "centre_eV": -2.5, "lower_mark_eV": -5.6, "upper_mark_eV": -0.6}}, "shares_within_0.3_eV_of_the_valence_band_top_percent": {"O 2p": 98, "the rest": 2}, "shares_within_0.3_eV_of_the_conduction_band_bottom_percent": {"Ga 4s": 54, "O 2p": 6, "Ga 4p": 4, "the rest": 35}, "shares_of_the_highest_filled_state_percent": {"O 2p": 98, "Ga 4p": 1, "the rest": 2}, "shares_of_the_lowest_empty_state_percent": {"Ga 4s": 60, "O 2p": 3, "Ga 4p": 1, "the rest": 37}}, "ground_state": {"method": "r²SCAN", "program": "our DFT code", "energy_above_hull_meV_per_atom": 2, "magnetic_order": "none"}, "run_times": {"this_property": ["Our DFT code, r²SCAN single point with density of states (40 atoms, 4×4×4 k-mesh, 448-point k-mesh for the density of states): 1.9 min on 16 vCPUs (AMD EPYC)."]}}